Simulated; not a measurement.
{"property": "how strain changes a point defect's energies", "host": "rock-salt ZrN", "formula": "ZrN", "defect": "W on a site of Zr", "symbol": "W_Zr", "method": "Plane-wave PAW DFT, in a supercell of 128 sites with 6×6×6 k-points, Methfessel–Paxton smearing of 0.2 eV and the defect's own symmetry, at 0 K and without vibrations, dispersion or spin–orbit coupling. It started on that site and was rattled and relaxed, and no other site was searched. PBEsol relaxed the atoms to 0.005 eV/Å without strain, and to 0.01 at each strain of the series. r²SCAN and RPBE each moved the atoms again, without strain. Each method has its own lattice and elastic constants, and its cutoff's middle is 510 eV in PBEsol, 570 eV in r²SCAN and 510 eV in RPBE. Each relaxed cell was searched for lower electronic states of that symmetry. A strained one starts from the unstrained structure and magnetic order, so another form may come lower under strain. Dipoles come from the stress less the perfect supercell's, averaged over the defect's own symmetry.", "known_error": "On about 4×4×4 k-points the main method (PBEsol, or RPBE in Fe, Co and Ni) missed 63 measured volumes of solutes and vacancies in elemental metals by just over 25% of their mean size on average, with every clear sign right, which narrowly fails a mark that was set beforehand. It was worst in iron and for both vacancies that were checked, whose contractions came out about twice the measured ones. No compound was checked. The series' departures from straight lines depend on the k-mesh, and are unsure.", "definitions": "Strain and stress are positive in tension. The conventional cell's a lies along x and its b in the plane of x and y, and tensors are listed as xx, yy, zz, yz, xz and xy. The elastic dipole is minus the formation energy's slope in the strain, with the atoms' chemical potentials fixed. The relaxation volume is that energy's slope in the pressure, where 1 Å³ is 6.24 meV/GPa. It's the crystal's change of volume at a fixed number of sites. An atom's listed neighbours are only its nearest, and may leave out bonds that are over about a tenth longer. Under biaxial strain the crystal is a film on the named plane with a free face, and under uniaxial stress a bar along the named direction with free sides, both by linear elasticity.", "notes": [], "host_crystal": {"space_group": "Fm-3m", "a_b_c_Å": {"PBEsol": [4.552, 4.552, 4.552], "r²SCAN": [4.586, 4.586, 4.586], "RPBE": [4.619, 4.619, 4.619]}, "volume_per_atom_Å3": {"PBEsol": 11.79, "r²SCAN": 12.06, "RPBE": 12.32}, "bulk_modulus_GPa": {"PBEsol": 269, "r²SCAN": 262, "RPBE": 237}, "elastic_constants_in_PBEsol_GPa": {"C11": 582, "C12": 112, "C44": 124}}, "structure_in_PBEsol": {"point_group_within_0.04_Å": "m-3m", "in_words": "One W has 6 N at 2.25 Å, and lies on a site of Zr, which in the perfect crystal has 6 neighbours at a mean 2.28 Å.", "nearest_atoms_Å": ["W 0.00 0.00 0.00", "N 2.25 0.00 0.00", "N 0.00 0.00 -2.25", "N 0.00 0.00 2.25", "N 0.00 -2.25 0.00", "N 0.00 2.25 0.00", "N -2.25 0.00 0.00"]}, "Bader_charges_and_volumes_in_PBEsol": "W +1.40 e and 13.5 Å³; the perfect host's N -1.87 e and 12.0 Å³; the perfect host's Zr +1.87 e and 11.6 Å³", "elastic_dipole_eV": {"PBEsol": [-7.4, -7.4, -7.4, 0.0, 0.0, 0.0], "r²SCAN": [-7.2, -7.2, -7.2, 0.0, 0.0, 0.0], "RPBE": [-6.6, -6.6, -6.6, 0.0, 0.0, 0.0]}, "relaxation_volume_Å3": {"PBEsol": -4.4, "r²SCAN": -4.4, "RPBE": -4.5}, "slopes_of_the_formation_energy": {"meV_per_%_of_biaxial_strain": {"(0 0 1)": {"PBEsol": 120, "r²SCAN": 113, "RPBE": 103}}, "meV_per_%_of_strain_under_uniaxial_stress": {"[1 0 0]": {"PBEsol": 50, "r²SCAN": 46, "RPBE": 43}}}, "agreement_of_the_methods": "Each of the defect's volumes and slopes has 3 methods. Of the 3 that aren't close to zero, they agree on every sign, and their range is a median 14% of the largest size.", "series_in_PBEsol": {"hydrostatic_pressure": {"volume_change_%": [-1.5, 0.0, 1.5], "pressure_GPa": [4.17, 0.0, -3.89], "defect": {"change_in_formation_energy_meV": [-113, 0, 110], "mean_distance_from_W_to_its_6_nearest_N_Å": [2.242, 2.253, 2.265]}}, "biaxial_strain_on_(0 0 1)": {"strain_%": [-2.0, -1.0, 0.0, 1.0, 2.0], "stress_GPa": [-14.84, -6.95, 0.0, 6.1, 11.43], "volume_change_per_unit_strain": 1.61, "defect": {"change_in_formation_energy_meV": [-259, -125, 0, 116, 226], "mean_distance_from_W_to_its_6_nearest_N_Å": [2.228, 2.241, 2.253, 2.266, 2.279]}}, "uniaxial_stress_along_[1 0 0]": {"strain_%": [-1.0, 0.0, 1.0], "stress_GPa": [-5.77, 0.0, 5.15], "volume_change_per_unit_strain": 0.68, "defect": {"change_in_formation_energy_meV": [-52, 0, 48], "mean_distance_from_W_to_its_6_nearest_N_Å": [2.248, 2.253, 2.259]}}}, "run_times": ["PBEsol relaxation, in the DFT code (128 atoms): 102 s on 32 vCPUs (Intel Xeon).", "PBEsol relaxation and search for lower states of the perfect supercell, in the DFT code (128 atoms): 114 s on 32 vCPUs (Intel Xeon).", "PBEsol relaxation and search for lower states, in the DFT code (128 atoms): 503 s on 32 vCPUs (AMD EPYC).", "PBEsol relaxations and searches for lower states under strain of the perfect supercell, in the DFT code, 3 runs (128 atoms): 236 to 870 s each on 32 vCPUs (AMD EPYC, Intel Xeon).", "PBEsol relaxations and searches for lower states under strain, in the DFT code, 3 runs (128 atoms): 442 to 5,391 s each on 32 vCPUs (AMD EPYC, Intel Xeon).", "r²SCAN relaxation and search for lower states of the perfect supercell, in the DFT code (128 atoms): 167 s on 32 vCPUs (Intel Xeon).", "r²SCAN relaxation and search for lower states, in the DFT code (128 atoms): 622 s on 32 vCPUs (Intel Xeon).", "RPBE relaxation and search for lower states of the perfect supercell, in the DFT code (128 atoms): 165 s on 32 vCPUs (Intel Xeon).", "RPBE relaxation and search for lower states, in the DFT code (128 atoms): 584 s on 32 vCPUs (Intel Xeon)."]}